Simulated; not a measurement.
{"formula": "Cd4TeSeS2", "space_group": "I-42m", "property": "point defect", "of": {"defect": "F on Te's site"}, "method": {"name": "DD-RSH-CAM supercell at one k-point, with the atoms held where r²SCAN+rVV10 left them after a search in PBEsol, and corrected for its size", "program": "VASP 6.6.1, with our DFT code for the band gap and the permittivities, and pydefect 0.10.1 for the correction", "known_error": "Seventeen donors' levels were 0.19 eV from measured ones on average, but the six deeper than 0.1 eV were 0.4 off and the worst 1.7."}, "notes": ["Charges from +1 to −1 were calculated, in a supercell of 48 atoms whose images lie 11.4 Å apart. There, at one mean-value k-point, away from Γ, VASP relaxed twelve defect structures with PBEsol, and then, with r²SCAN+rVV10, the best at each charge that the defect held. A relaxation stops, often at its first step in the second functional, once it is predicted to gain under 4 meV more in the first or 8 meV in the second, and that gain is counted. One that runs out of steps may have up to 50 meV left. The size correction (after Kumagai and Oba) uses a static permittivity of 9.8.", "Only the nearest neighbours are listed, so longer bonds may be left out.", "The remaining notes are on the crystal's structure and ground state.", "Without spin–orbit coupling, a narrow gap in r²SCAN+rVV10 of a compound of Sb, Te, Hg or Tl can be too wide as well as too narrow.", "With spin–orbit coupling a gap in r²SCAN+rVV10 is usually too narrow, so it needn't be nearer the real one than the gap without."], "caution": "Some of these results are doubtful; see the notes after them.", "structure": {"cell": {"a": 6.09, "c": 12.104}, "sites": [["Cd", "8i", 0.2392, 0.2392, 0.3644], ["Te", "2a", 0, 0, 0], ["Se", "2b", 0, 0, 0.5], ["S", "4d", 0, 0.5, 0.25]], "relaxed_in": "r²SCAN+rVV10", "starting_structure": "a calculated one from the Alexandria database"}, "values": {"host_band_gap_eV": 2.03, "stable_charges": [1, -1], "further_charges_may_be_stable": true, "transition_levels": [{"charges": "+1/-1", "above_valence_band_eV": 1.93, "below_conduction_band_eV": 0.1}]}, "ground_state": {"method": "r²SCAN+rVV10", "program": "our DFT code", "energy_above_hull_meV_per_atom": 24, "magnetic_order": "none"}, "notes_on_the_results": {"notes": ["VASP then ran DD-RSH-CAM on three of the defect's structures and on the perfect cell, with the atoms held. Those are the states that were stable in r²SCAN or might become so, and the hybrid hasn't tested any other charge. The valence-band top is the perfect cell's highest level, moved by r²SCAN's step from its k-point to the true top, and the gap of 2.0 eV is DD-RSH-CAM's by our DFT code. These values leave out spin–orbit coupling, which narrows the ground state's gap by 0.14 eV. DD-RSH-CAM's share of exact exchange falls from 100% at short range to 16% at long range, which is the inverse of the crystal's electronic permittivity, and is half way between at 0.4 Å.", "As the Fermi level rises through the gap, the defect's charge goes from +1 to −1. (+1/−1) lies 1.93 eV above the valence-band top and 0.10 eV below the conduction-band bottom. It takes more than one electron at once, but there the charge 0 lies 0.08 eV higher by a hydrogen-like estimate, so near that a negative U isn't shown.", "Counting from the valence-band top, the study from r²SCAN+rVV10's energies, in HSE06's gap of 1.6 eV, has (+1/−1) at 1.45 eV. That puts (+1/−1) 0.15 eV below HSE06's conduction-band bottom.", "At a charge of +1, it has 3 Cd at 2.37 to 2.40 Å, where Te had 4 Cd at 2.78 Å (of which 1 Cd is now 3.62 Å away), and lies 0.5 Å off the site. At a charge of −1, it has 2 Cd at 2.21 Å, where Te had 4 Cd at 2.78 Å (of which 2 Cd are now 3.04 to 3.09 Å away), and lies 1.2 Å off the site, and 2 Cd atoms have moved 0.9 Å towards the defect's site.", "The level (+1/−1) lies so near the conduction-band bottom that the charge −1 may not be stable."]}, "run_times": {"this_property": ["Our DFT code, r²SCAN DFPT permittivity and Born charges with their ground state (8 atoms, 5×5×5 k-mesh, 8×8×8 k-mesh for the density and further k-points of its own for the field's response): 65 s on 16 vCPUs (AMD EPYC).", "Our DFT code, RPA@r²SCAN dielectric matrix at one q-point with its ground state (8 atoms, 4 k-points, 936 empty bands, 150 eV screening cutoff): 24 s on 16 vCPUs (AMD EPYC).", "Our DFT code, DD-RSH-CAM single point (8 atoms, 75 k-points): 53 s on 16 vCPUs (AMD EPYC).", "Our DFT code, r²SCAN single point, 2 runs (8 atoms): 6 s (75 k-points) and 24 s (200 k-points) on 4 vCPUs.", "Our DFT code, r²SCAN single point with band energies, 3 runs (8 atoms, 75 k-points): from 10 s (bands at 4 k-points) to 15 s (bands at 3 k-points) on 4 vCPUs (Intel Xeon), summing to 36 s.", "Our DFT code, HSE06 single point (8 atoms, 75 k-points): 44 s on 16 vCPUs (AMD EPYC).", "Our DFT code, r²SCAN DFPT Γ-point phonons, permittivity and Born charges with their ground state (8 atoms, 5×5×5 k-mesh, 8×8×8 k-mesh for the density and further k-points of its own for the field's response): 2.3 min on 16 vCPUs (AMD EPYC).", "pydefect, finite-size charge corrections, 15 runs: 2 to 4 s each on 4 vCPUs, summing to 43 s.", "Its runs, timed or not, include those on the perfect crystal, and the semilocal search for the defect's structures."]}}